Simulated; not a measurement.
{"formula": "ZnS", "space_group": "F-43m", "property": "Raman spectrum", "method": {"name": "harmonic modes at Γ, from force constants, Born charges and Raman tensors by perturbation theory in r²SCAN, with Placzek's formula for a powder's areas at 532 nm and 300 K, off resonance", "program": "The DFT code, with our own scripts for the modes, their symmetries and their areas", "known_error": "In our tests on 40 insulators, half of 110 measured Raman lines were met within 1.4%, and nine in ten within 7%; the line of largest area was the one that is measured strongest in 8 of 10 crystals (whose spectra we took from memory), and no efficiency was set against a measured one."}, "notes": ["Stability away from Γ wasn't calculated.", "The remaining notes are on the crystal's structure and ground state.", "The gap in r²SCAN is typically 20 to 30% too narrow, by our tests."], "caution": "Some of these results are doubtful; see the notes after them.", "values": {"lines_allowed_by_symmetry": 1, "strongest_line_cm-1": 273, "strongest_line_percent_of_area": 100, "strongest_line_efficiency_1e-9_per_cm_per_sr": 30, "total_efficiency_1e-9_per_cm_per_sr": 30, "lines": [{"frequency_cm-1": 273, "symmetry": "T2", "area_percent_of_strongest": 100, "kinetic_energy_and_motion": "S 67%, Zn 33%"}], "optical_modes_by_where_symmetry_allows_them": {"Raman and infrared": "T2"}, "mean_electronic_permittivity": 5.43}, "measured": ["The measured highest Raman-active phonon that isn't an LO mode is 278 cm⁻¹, at 16 K, by Raman scattering (Serrano et al., Physical Review B, 2004).", "A measured frequency includes anharmonicity, which a harmonic one leaves out, and a mode that the measurement doesn't see can lie higher.", "Measured: electronic permittivity 5.1 (cubic, 298 K).", "Measured: electronic permittivity 5.13."], "structure": {"cell": {"a": 5.39}, "sites": [["Zn", "4a", 0, 0, 0], ["S", "4c", 0.25, 0.25, 0.25]], "relaxed_in": "r²SCAN", "starting_structure": "a measured one from the Crystallography Open Database"}, "ground_state": {"method": "r²SCAN", "program": "dft", "energy_above_hull_meV_per_atom": 0, "magnetic_order": "none"}, "notes_on_the_results": {"notes": ["With a least direct gap of only 2.70 eV in r²SCAN, the Raman strengths are rough, and in our test a gap of 1.2 eV gave ZnO the wrong strongest line. They grow fast as a gap narrows, so any error in the gap shows in them, and a laser of 2.33 eV that is near the real gap, or above it, gives other strengths, by resonance.", "Polar modes are given at their transverse frequencies, with only the Raman area that is scattered near those. Their longitudinal and oblique waves scatter at other frequencies, up to 342 cm⁻¹, and are left out of the lines, the total and the shares."]}, "run_times": {"this_property": ["r²SCAN DFPT Γ-point phonons, permittivity and Born charges with their ground state (2 atoms, 7×7×7 k-mesh, 8×8×8 k-mesh for the field's response in a reduced basis): 71 s on 4 vCPUs (Intel Xeon).", "r²SCAN DFPT Raman tensors and χ⁽²⁾ with their ground state (2 atoms, 6×6×6 k-mesh, 8×8×8 k-mesh for the field's response in a reduced basis): 61 s on 16 vCPUs (AMD EPYC).", "Together these used 21 vCPU-minutes."]}}